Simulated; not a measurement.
{"formula": "Hf3AsP2", "space_group": "P6_3/mmc", "property": "relaxed structure and formation energy", "method": {"name": "r²SCAN", "program": "dft", "known_error": "On compounds other than oxides and halides in our tests, it missed measured formation enthalpies by 0.06 eV per atom and volumes by 1.6% on average. Its competing phases and elements may have used any of our builds. Put on one zero, their energies agreed within 0.13 meV per atom in nine of ten, but about one magnetic run in fifty ended in another state."}, "notes": ["A learned potential took the relaxation's first steps, and DFT finished it. No distortion of lower symmetry was looked for, except any that an order of spins or orbitals brings, so the crystal may be unstable against one.", "The values with spin–orbit coupling rest on a further run, with no atom moved. All the others leave it out.", "The hull is built from a list of measured and predicted phases of these elements, in the same method. Most of those were relaxed by a learned potential and then loosely by DFT, which in a few left the potential's cell as it was.", "In our tests the cohesive energies of 22 transition metals missed by 0.4 eV per atom on average, and a compound carries its elements' errors in proportion.", "The states at the Fermi level are averaged over about 0.1 eV.", "A label such as Hf1 counts that element's sites, in the structure's order.", "Our list of phases has no other structure of this formula, so none was compared."], "values": {"formation_energy_eV_per_atom": -1.327, "energy_above_hull_meV_per_atom": 53, "cohesive_energy_eV_per_atom": 6.12, "band_gap_eV": 0.0, "states_at_fermi_level_per_eV_per_atom": 0.4, "unenhanced_sommerfeld_coefficient_mJ_per_K2_per_mol_of_atoms": 0.94, "density_g_per_cm3": 10.09, "volume_Å3_per_atom": 18.44, "magnetic_order": "none", "formation_energy_with_spin_orbit_eV_per_atom": -1.324, "band_gap_with_spin_orbit_eV": 0.0, "states_at_fermi_level_with_spin_orbit_per_eV_per_atom": 0.4, "dimensions_of_bonding": 3, "is_polar": false, "nearest_neighbours_Å": {"Hf–P": 2.58, "Hf–As": 2.74}, "neighbours": {"Hf1": "6 P at 2.61 Å and 12 Hf (6 at 3.61 and 6 at 3.73 Å) [HfP₆ octahedron]", "Hf2": "3 P at 2.58 Å, 3 As at 2.74 Å and 10 Hf (1 at 3.40, 3 at 3.61 and 6 at 3.73 Å) [HfP₃As₃ octahedron, angles 86 to 93°]", "As": "6 Hf at 2.74 Å", "P": "6 Hf (3 at 2.58 and 3 at 2.61 Å)"}, "lowest_mixture_of_other_formulas": [{"formula": "Hf2AsP", "space_group": "P6_3/mmc", "share_of_atoms": 0.667, "formation_energy_eV_per_atom": -1.352, "structure_is_by_analogy": true}, {"formula": "HfP", "space_group": "P6_3/mmc", "share_of_atoms": 0.333, "formation_energy_eV_per_atom": -1.437, "structure_is_from": "the Materials Project"}], "energy_above_that_mixture_meV_per_atom": 53}, "structure": {"cell": {"a": 3.728, "c": 18.386}, "sites": [["Hf", "2a", 0, 0, 0], ["Hf", "4f", "1/3", "2/3", 0.1575], ["As", "2b", 0, 0, 0.25], ["P", "4f", "1/3", "2/3", 0.5807]], "relaxed_in": "r²SCAN", "before_relaxation": {"source": "a calculated one from the Alexandria database", "space_group": "P6_3/mmc", "cell": {"a": 3.744, "c": 18.38}, "sites": [["Hf", "2a", 0, 0, 0], ["Hf", "4f", "1/3", "2/3", 0.157], ["As", "2b", 0, 0, 0.25], ["P", "4f", "1/3", "2/3", 0.5805]]}}, "notes_on_the_results": {"notes": ["Through its 6 P, Hf1 shares edges with 12 Hf, and corners with 6 Hf (Hf–P–Hf 179°). Through its 3 As and 3 P, Hf2 shares a face with 1 Hf, edges with 9 Hf, and corners with 9 Hf (Hf–As/P–Hf 134 to 179°).", "The formation energy is relative to hcp Hf, black As (not its usual form) and black P (measured enthalpies usually start from red P or else from white P, which lies higher).", "No lower state came from starting with parallel or opposed spins."]}, "run_times": {"relaxation_and_ground_state": ["The learned potential PET-MAD, first guess at the structure, which DFT may not use (12 atoms): 15 s on 4 vCPUs (AMD EPYC).", "r²SCAN single point, 9 runs (12 atoms): from 19 s (200 k-points, light settings) to 55 s (200 k-points, spin-polarised, light settings) on 4 vCPUs (Intel Xeon), summing to 5.2 min.", "r²SCAN single point, 2 runs (24 atoms, 100 k-points, spin-polarised, light settings): 46 to 68 s each on 16 vCPUs (Intel Xeon).", "r²SCAN relaxation, 2 runs (12 atoms, 5 steps): 13 s (200 k-points) and 14 s (507 k-points) on 16 vCPUs (Intel Xeon).", "r²SCAN single point with band energies (12 atoms, 363 k-points, bands at 108 k-points): 18 s on 16 vCPUs (Intel Xeon).", "r²SCAN single point with density of states (12 atoms, 128 k-points, 1,024-point k-mesh for the density of states): 40 s on 4 vCPUs (Intel Xeon).", "r²SCAN+SOC single point with density of states (12 atoms, 128 k-points, 1,024-point k-mesh for the density of states): 43 s on 16 vCPUs (Intel Xeon).", "Together these used 78 vCPU-minutes."]}}